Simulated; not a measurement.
{"defect": "interstitial F", "place": "1.8 Å from the electrode's outer plane at interface 1", "stack": "amorphous Al₂O₃ between W(110) electrodes with 6.2 more O per nm²", "series": ["Interstitial F, in a stack of amorphous Al₂O₃ between W(110) electrodes with 6.2 more O per nm², by its depth", "Interstitials at interface 1, in a stack of amorphous Al₂O₃ between W(110) electrodes with 6.2 more O per nm², by the element", "Interstitial F at the interface, for amorphous Al₂O₃ between electrodes, by the electrode"], "model": "The clean cell has 259 atoms and an area of 114 Å², with sides of 10.4 and 11.0 Å. It repeats the electrode and the oxide with no vacuum, so it's a shorted capacitor with two interfaces, whose outer planes of metal are 19.1 Å apart. The electrode is 5 atomic planes of bcc W(110). It has r²SCAN's lattice. The oxide has 7 O atoms beyond its formula for each interface. So thin a glass lies partly in layers along the electrodes. The learned potential PET-MAD melted the oxide and cooled it over 19 ps to its bulk's density, with springs that kept the electrode whole and the layers from mixing. r²SCAN took the lowest of 3 such stacks, tried 14 local disturbances on it (none of the last round lowered it by over 0.06 eV), and relaxed its atoms and period. It is one model, and a real interface has many structures. A barrier comes from a straight line through the oxide's inner potentials, extended towards the metal, though in a glass they can bend. ", "method": "Plane-wave PAW DFT, with waves that fade out about a cutoff of 510 eV and end at 561, a shifted 2×2×1 k-mesh and 0.2 eV of Gaussian smearing, extrapolated to none. The meta-GGA r²SCAN relaxed all the atoms. The screened hybrid HSE06, the meta-GGA LAK and the GGA PBEsol are single points on its structures. Each functional's last run had a search for lower electronic states, and a free spin unless a note says otherwise. A hybrid gives the oxide the widest gap of these, and is the least suited to the metal. The learned potential PET-MAD tried it in 14 voids of this region, and relaxed 29 more starts around the best. r²SCAN relaxed 3 of the resulting forms. Before r²SCAN's lowest form was chosen, another learned potential relaxed 64 distortions of the best so far, and r²SCAN relaxed 1 of the new forms that it gave. The lattice is the clean stack's. Every formation energy includes r²SCAN's step to a 4×4×1 mesh, which is −0.00 eV. The oxide's band edges are its bulk's in the same functional, lined up by the potential at its inner atoms. A glass's lie in the tails of its bands. The cell is neutral, so any charge on the defect comes from the electrodes, whose Fermi level sets it. Every value is for this cell's 8.8 × 10¹³ defects per cm², with no correction to a lone defect. Inside the oxide that density favours smaller charges, lowers a positive defect's levels and raises a negative one's. No value has vibrations or temperature.", "known_errors": "Against 10 measured barriers for electrons, in stacks with stoichiometric interfaces, HSE06 was 1.34 eV off on average (42% of their size), mostly too low. That failed our check, as it did no better between like cases than predicting no change. Against 8 measured barriers for electrons, in stacks with oxidised interfaces, HSE06 was 0.80 eV off on average (25% of their size), mostly too low. That failed our check, as it did no better between like cases than predicting no change. A defect's shift of the barrier had the measured sign in 9 of 9 cases in HSE06, as a median over sites, though 7 of those medians were under 0.1 eV. No formation energy or size of a shift was checked. Where this model's barriers differ from a real gate's, a defect inside the oxide can take another charge there, and its energy differs by about its charge times that. In r²SCAN, doubling the cell's area (at one k-point) lowered the formation energies of charged defects inside the oxide by 0.07 to 0.21 eV in HfO₂ (four cases, averaging 3.5% of their mean size) and by 0.4 to 0.5 eV in SiO₂ (three, 23%). It moved two in amorphous Al₂O₃ by −0.1 and +0.7 eV, the second of which had rebuilt the small cell's glass, and two at an interface by up to 0.06 eV. A harder search, from other random starts, agreed within 0.02 eV in 22 of 23 sampled cases, and lowered one O vacancy in a glass by 1.4 eV (23%). Both used only PET-MAD. Further starts from another learned potential lowered 5 of 50 cases by over 0.1 eV, by a median of 0.4 eV (19%) and up to 4.8, and the method says whether this case had those. No search annealed, so a lower form can still be missed, above all in a glass.", "notes": ["In LAK the program warned that some Bader basins are unstable, as they can be in a metal, so those atoms' charges are less sure."], "conventions": "A formation energy exchanges atoms with F₂ molecules. Edges and peaks count from the Fermi level, and the near atoms' places from the defect, with z rising through the oxide from interface 1 to 2. The barrier runs from the Fermi level to the oxide's conduction edge. The bands' shift fades towards a far electrode because the two are shorted. The barrier's shift follows that of the bands back to the nearer interface, and a positive one raises the electrode's effective work function. A peak is one in the density of Kohn–Sham states on the oxide's atoms near the defect, between −5 and +2.8 eV, and isn't a charge transition level. An orbital of both spins that lay wholly on those atoms would count as two states.", "formation_energy_eV": {"HSE06": -3.99, "LAK": -4.33, "r²SCAN": -4.26, "PBEsol": -3.93}, "electron_barrier_of_the_clean_interface_eV": {"HSE06": 1.41, "LAK": 1.11, "r²SCAN": 1.11, "PBEsol": 0.68}, "shift_of_that_barrier_eV": {"HSE06": 0.23, "LAK": 0.24, "r²SCAN": 0.23, "PBEsol": 0.19}, "agreement_of_the_functionals": {"formation_energy": "the same sign in all, with a spread of 0.40 eV, or 10% of its mean size", "shift_of_the_barrier": "the same sign in all, with a spread of 0.05 eV, or 22% of its mean size"}, "relaxed_structure": {"r²SCAN": {"bonds_angstrom": {"F260": {"Al150": 1.95, "W76": 2.25, "W80": 2.25}}, "largest_move_of_a_host_atom_angstrom": {"within 5 Å": 0.16, "beyond": 0.12}, "near_atoms_angstrom": {"F260": [0.0, 0.0, 0.0], "Al150": [0.01, 0.17, 1.94], "W76": [-1.43, -0.05, -1.73], "W80": [1.15, -0.83, -1.74], "O247": [0.66, -2.39, -0.36], "O121": [-1.27, 1.49, 1.59], "O237": [1.28, -1.05, 2.06], "O214": [-1.5, -1.0, 1.97], "O248": [-2.74, 0.09, -0.24], "O210": [1.69, 1.37, 1.74], "W79": [0.97, 1.82, -2.0], "O101": [2.79, -0.53, -0.47], "O244": [-0.12, 2.89, -0.48], "Al167": [-2.62, 0.32, 1.56], "Al165": [2.05, -2.23, 0.96], "Al141": [-0.67, 3.05, 1.23], "O181": [-2.38, -2.66, -0.14]}}}, "other_minima_without_the_electronic_search": {"r²SCAN": [{"eV_higher": 0.08, "bonded_to": "two W and one Al"}]}, "electrons": {"HSE06": {"oxide_edges_nearest_the_defect_in_the_clean_stack_eV": {"valence": -4.03, "conduction": 1.41}, "those_edges_as_the_layer_of_defects_shifts_them_eV": {"valence": -3.9, "conduction": 1.53}, "peaks_that_it_adds_in_that_gap": "none found", "bader_electrons_gained_by_the_electrode": -0.61, "bader_charges": {"F260": -0.83, "Al150": 2.6, "W76": 0.57, "W80": 0.74}, "their_changes_from_the_clean_stack": {"Al150": 0.02, "W76": 0.15, "W80": 0.21}, "spin_on_the_near_atoms_muB": 0.0, "shift_of_the_oxide's_bands_eV_by_distance_from_that_interface": {"4 Å": 0.13, "7 Å": 0.15, "10 Å": 0.13, "13 Å": 0.08, "15 Å": 0.04}}, "LAK": {"oxide_edges_nearest_the_defect_in_the_clean_stack_eV": {"valence": -3.38, "conduction": 1.11}, "those_edges_as_the_layer_of_defects_shifts_them_eV": {"valence": -3.24, "conduction": 1.24}, "peaks_that_it_adds_in_that_gap": "none found", "bader_electrons_gained_by_the_electrode": -0.62, "bader_charges": {"F260": -0.83, "Al150": 2.62, "W76": 0.56, "W80": 0.73}, "their_changes_from_the_clean_stack": {"Al150": 0.02, "W76": 0.14, "W80": 0.2}, "spin_on_the_near_atoms_muB": 0.0, "shift_of_the_oxide's_bands_eV_by_distance_from_that_interface": {"4 Å": 0.13, "7 Å": 0.16, "10 Å": 0.13, "13 Å": 0.09, "15 Å": 0.04}}, "r²SCAN": {"oxide_edges_nearest_the_defect_in_the_clean_stack_eV": {"valence": -3.26, "conduction": 1.11}, "those_edges_as_the_layer_of_defects_shifts_them_eV": {"valence": -3.14, "conduction": 1.23}, "peaks_that_it_adds_in_that_gap": "none found", "bader_electrons_gained_by_the_electrode": -0.6, "bader_charges": {"F260": -0.82, "Al150": 2.61, "W76": 0.56, "W80": 0.73}, "their_changes_from_the_clean_stack": {"Al150": 0.02, "W76": 0.16, "W80": 0.2}, "spin_on_the_near_atoms_muB": 0.0, "shift_of_the_oxide's_bands_eV_by_distance_from_that_interface": {"4 Å": 0.12, "7 Å": 0.15, "10 Å": 0.12, "13 Å": 0.08, "15 Å": 0.04}}, "PBEsol": {"oxide_edges_nearest_the_defect_in_the_clean_stack_eV": {"valence": -2.94, "conduction": 0.68}, "those_edges_as_the_layer_of_defects_shifts_them_eV": {"valence": -2.84, "conduction": 0.78}, "peaks_that_it_adds_in_that_gap": "none found", "bader_electrons_gained_by_the_electrode": -0.56, "bader_charges": {"F260": -0.79, "Al150": 2.56, "W76": 0.56, "W80": 0.71}, "their_changes_from_the_clean_stack": {"Al150": 0.02, "W76": 0.17, "W80": 0.21}, "spin_on_the_near_atoms_muB": 0.0, "shift_of_the_oxide's_bands_eV_by_distance_from_that_interface": {"4 Å": 0.1, "7 Å": 0.13, "10 Å": 0.1, "13 Å": 0.07, "15 Å": 0.03}}}, "run_times": ["survey of an interstitial's places with the learned potential PET-MAD (260 atoms): 118 s on 16 vCPUs (AMD EPYC).", "search of the defect's forms with the learned potential PET-MAD (260 atoms): 279 s on 16 vCPUs (Intel Xeon).", "relaxation with r²SCAN, 5 runs (259 to 260 atoms): 66 to 701 s each on 16 vCPUs (AMD EPYC, AMD EPYC 9755, Intel Xeon).", "single point with r²SCAN, 4 runs (259 to 260 atoms): 133 to 679 s each on 32 vCPUs (AMD EPYC, Intel Xeon).", "relaxations with a learned potential, and not DFT (260 atoms): 13 s on one shared H100.", "single point with HSE06 (259 atoms): 115 s on one H200.", "single point with HSE06 (260 atoms): 3,147 s on 60 vCPUs (AMD EPYC).", "single point with LAK, 2 runs (259 to 260 atoms): 511 to 2,074 s each on 32 vCPUs (AMD EPYC, AMD EPYC 9755).", "single point with PBEsol, 2 runs (259 to 260 atoms): 203 to 357 s each on 32 vCPUs (AMD EPYC)."]}